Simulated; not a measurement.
{"formula": "Ga3AlO6", "space_group": "P-1", "property": "point defect", "of": {"defect": "Si on Ga's site", "site": ["Ga", "2i", 0.1054, 0.1787, 0.7049]}, "method": {"name": "DD-RSH-CAM supercell at one k-point, with the atoms held where r²SCAN left them after a search in PBEsol, and corrected for its size", "program": "VASP 6.6.1, with our DFT code for the band gap and the permittivities, and pydefect 0.10.1 for the correction", "known_error": "Seventeen donors' levels were 0.19 eV from measured ones on average, but the six deeper than 0.1 eV were 0.4 off and the worst 1.7."}, "notes": ["Only the nearest neighbours are listed, so longer bonds may be left out.", "The remaining notes are on the crystal's structure and ground state.", "The gap in r²SCAN is typically 20 to 30% too narrow, by our tests."], "caution": "Some of these results are doubtful; see the notes after them.", "structure": {"cell": {"a": 6.001, "b": 6.244, "c": 6.498, "alpha": 71.31, "beta": 62.51, "gamma": 76.06}, "sites": [["Ga", "2i", 0.0764, 0.3186, 0.1892], ["Ga", "2i", 0.1054, 0.1787, 0.7049], ["Ga", "2i", 0.401, 0.8149, 0.2957], ["Al", "2i", 0.4206, 0.6808, 0.8207], ["O", "2i", 0.0618, 0.6551, 0.0613], ["O", "2i", 0.1294, 0.9929, 0.248], ["O", "2i", 0.2335, 0.3286, 0.3884], ["O", "2i", 0.2851, 0.6709, 0.6145], ["O", "2i", 0.3706, 0.998, 0.7633], ["O", "2i", 0.4497, 0.352, 0.9365]], "relaxed_in": "r²SCAN", "starting_structure": "an ordered model of a disordered alloy, made by putting other elements into a structure from the Materials Project or the Crystallography Open Database and relaxing it with the learned potential PET-OMat"}, "values": {"host_band_gap_eV": 6.29, "stable_charges": [1, 0], "transition_levels": [{"charges": "+1/0", "above_valence_band_eV": 6.25, "below_conduction_band_eV": 0.04, "kind": "shallow donor"}]}, "ground_state": {"method": "r²SCAN", "program": "our DFT code", "energy_above_hull_meV_per_atom": 3, "magnetic_order": "none"}, "notes_on_the_results": {"notes": ["Charges from +1 to −1 were calculated, in a supercell of 100 atoms whose images lie 10.4 Å apart. There, at one mean-value k-point, away from Γ, VASP relaxed eleven defect structures with PBEsol, and then, with r²SCAN, the best at each charge that the defect held. A relaxation stops, often at its first step in the second functional, once it is predicted to gain under 4 meV more in the first or 8 meV in the second, and that gain is counted. One that runs out of steps may have up to 50 meV left. The size correction (after Kumagai and Oba) uses a static permittivity of 9.2 to 11.9 by axis. Of three sites it is on the one that is lowest at a charge of +1, by 0.06 and 0.64 eV in PBEsol. Its other charges were started only there, and on another site its levels may differ.", "VASP then ran DD-RSH-CAM on three of the defect's structures and on the perfect cell, with the atoms held. Those are the states that were stable in r²SCAN or might become so, and the hybrid hasn't tested any other charge. The valence-band top is the perfect cell's highest level, moved by r²SCAN's step from its k-point to the true top, and the gap of 6.3 eV is DD-RSH-CAM's by our DFT code. DD-RSH-CAM's share of exact exchange falls from 100% at short range to 28% at long range, which is the inverse of the crystal's electronic permittivity, and is half way between at 0.3 Å.", "As the Fermi level rises through the gap, the defect's charge goes from +1 to 0. (+1/0) is shallow: no deeper state of its electron was found, and a hydrogen-like model with a calculated band mass of 0.31 free-electron masses binds it by roughly 0.039 eV. No negative state was found to be stable in the gap.", "Counting from the valence-band top, the study from r²SCAN's energies, in HSE06's gap of 4.6 eV, has (+1/0) shallow, about 0.039 eV from the conduction-band bottom by a hydrogen-like model.", "At a charge of +1, it has 4 O at 1.65 Å, where Ga had 4 O at 1.83 to 1.87 Å.", "In DD-RSH-CAM some of the charge is in a band at a charge of 0, so that state is left out.", "At a charge of −1 the extra electrons spread widely from each of the search's usual starting structures that settled in PBEsol, whose conduction band lies too low. So four distorted starting structures were relaxed again at a k-point where that band lies 1.01 eV higher. The lowest structure that kept those electrons localised was relaxed in r²SCAN at the usual k-point, and kept them there too.", "These further numbers aren't settled. A state at a charge of 0 isn't counted, since some of the charge is in a band. If it is counted, then by DD-RSH-CAM's own states, at +1, 0 and −1, (+1/0) lies 0.09 eV inside the conduction band. The energy of so spread an electron depends on the cell. At its one k-point, the perfect crystal's lowest empty level lies 0.73 eV above the conduction-band bottom, and the electron gains up to 0.49 eV by exchange with itself.", "A shallow level's depth isn't the hybrid's own, since the model takes its mass and permittivity from the study in r²SCAN. In our tests on nine oxides of Zn, Cd or main-group metals, DD-RSH-CAM's gap was always wider than the measured one, by 0.7 eV on average. So this gap may be too wide, and levels may lie nearer one edge or both than is given."]}, "run_times": {"this_property": ["Our DFT code, r²SCAN DFPT permittivity and Born charges with their ground state (20 atoms, 48 k-points, further k-points of its own for the field's response): 1.7 min on 4 vCPUs (Intel Xeon Platinum 8259CL).", "Our DFT code, RPA@r²SCAN dielectric matrix at one q-point with its ground state (20 atoms, 4 k-points, 848 empty bands, 150 eV screening cutoff): 17 s on 16 vCPUs (AMD EPYC).", "Our DFT code, DD-RSH-CAM single point (20 atoms, 3×3×3 k-mesh): 37 s on 16 vCPUs (AMD EPYC).", "Our DFT code, DD-RSH-CAM's screened stand-in single point with band energies (20 atoms, 3×3×3 k-mesh, bands at 2 k-points): 54 s on 16 vCPUs (AMD EPYC).", "Our DFT code, r²SCAN single point (20 atoms, 48 k-points): 13 s on 4 vCPUs (AMD EPYC).", "Our DFT code, HSE06 single point with band energies (20 atoms, 3×3×3 k-mesh, bands at 2 k-points): 47 s on 16 vCPUs (AMD EPYC).", "Our DFT code, r²SCAN single point with band energies (20 atoms, 100 k-points, bands at 4 k-points): 10 s on 16 vCPUs (AMD EPYC).", "Our DFT code, r²SCAN DFPT Γ-point phonons, permittivity and Born charges with their ground state (20 atoms, 48 k-points, further k-points of its own for the field's response): 53 s on 16 vCPUs (AMD EPYC).", "pydefect, finite-size charge corrections, 13 runs: 2 to 4 s each on 4 vCPUs, summing to 31 s.", "Its runs, timed or not, include those on the perfect crystal, and the semilocal search for the defect's structures."]}}